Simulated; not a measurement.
{"formula": "Zr6MnSe2", "space_group": "P-62m", "property": "Bader charges", "method": {"name": "r²SCAN, with Bader's analysis of the density", "program": "our DFT code", "known_error": "In our tests on over 100 crystals, our DFT code's and VASP's mean charges of an element differed by 0.01 e in the median, and by about 0.3 e at most, in perchlorates, where our DFT code's match a calculation with all the electrons."}, "notes": ["Sites are numbered by element in the order of the structure's list, and are given only where an element's atoms differ by 0.05 e or more.", "A Bader charge is not an oxidation state: in a salt it's usually smaller, and in an alloy it also counts how the atoms share the space.", "Our own script averages the atoms' charges, and gives any maximum of the density on a bond between two like atoms of a non-metal or metalloid to those atoms.", "Electrons between the atoms, as in an electride, count as an atom's unless the density has a maximum there.", "The remaining notes are on the crystal's structure and ground state.", "r²SCAN can give a metal moments that are too large, or that the real one lacks, and can choose the wrong order."], "values": {"mean_charges_e": {"Zr": 0.83, "Mn": -1.74, "Se": -1.63}, "charges_of_unlike_sites_e": {"Zr1": 0.87, "Zr2": 0.79}, "mean_basin_volumes_Å3": {"Zr": 18.0, "Mn": 21.1, "Se": 24.4}}, "structure": {"cell": {"a": 7.495, "c": 3.649}, "sites": [["Zr", "3f", 0.4174, 0, 0], ["Zr", "3g", 0.7523, 0, 0.5], ["Mn", "1a", 0, 0, 0], ["Se", "2d", "1/3", "2/3", 0.5]], "relaxed_in": "r²SCAN", "starting_structure": "a calculated one from the Alexandria database"}, "ground_state": {"method": "r²SCAN", "program": "our DFT code", "energy_above_hull_meV_per_atom": 46, "magnetic_order": "ferromagnetic"}, "run_times": {"this_property": ["Our DFT code, r²SCAN single point with Bader charges (9 atoms, 672 k-points, spin-polarised): 2.9 min on 4 vCPUs (AMD EPYC)."]}}